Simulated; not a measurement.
{"step": "BH2Cl* → BH2* + Cl*", "face": "Rh(211)", "about": "Part of a network of reactions for the thermal atomic layer deposition of Rh on itself. The slab was cut from the crystal at rev-vdW-DF2's lattice (a = 3.811 Å), and is 8.4 Å thick, with its lowest 50% of atoms held. It has (111) terraces three atoms wide, between (100) steps. In rev-vdW-DF2's tests of this slab with Cl, CO and an adatom, a finer k-mesh than the energies' moved an energy of adsorption by up to 0.02 eV (1.3%), a wider cell (where the site was the same) by 0.006 eV (0.4%), and more held layers by 0.03 eV (1.7%), where the percentages are of those energies' mean size. The clean slab has no moment in rev-vdW-DF2, but r²SCAN+rVV10 has a magnetic state that is 2 meV an atom lower, which isn't used.", "method": "Plane-wave PAW DFT in our DFT code. rev-vdW-DF2 made the structures and vibrations, from starts that learned potentials proposed, and r²SCAN+rVV10, optB88-vdW and RPBE are single points on those structures. optB88-vdW is close kin to rev-vdW-DF2, so their agreement shows little, and RPBE has no dispersion, so it binds large fragments too weakly. A star marks what is adsorbed. Each fragment is alone in its cell on a clean face, where a film that grows is crowded and rough. Energies are electronic, with no zero-point energy unless they say so. The slab is Rh72, with its lowest 36 atoms held, in a cell of 1.07 nm² by 25 Å, with a dipole correction. Its k-mesh is 2×2 shifted for structures and 3×3 for energies, which are extrapolated from a Gaussian smearing of 0.2 eV. Each energy had a search for lower electronic states. rev-vdW-DF2's also tested for a magnet, and the other methods have spin only where it found one. Wavenumbers are with the slab held still, so by the reduced mass the stretch of a bond to one of its atoms is too low, by up to about half where that atom is much the lighter. Reactants and products are each at their lowest found, and apart, from runs that aren't among those timed here. Free molecules and solids were relaxed in rev-vdW-DF2 too, in cells and meshes of their own, and each method has one cutoff for them and the slab. Atoms count as bonded within 1.22 times the sum of their covalent radii plus 0.1 Å, and hollows of different stacking aren't told apart.", "search": "The learned potential PET-MAD began 18 scans and 40 guesses with the bonds half made, and refined the lowest, which it also tried at 24 other places. Another learned potential climbed from 32 copies of the lowest tops. DFT tried 3 of the lowest paths, and a lower one may exist. Moves between sites and conformers are taken to be faster than the step. One calculator jumped between all these structures, which is the likely cause of any warning on its trajectory's energy.", "known_errors": ["Against 15 barriers of small molecules on Ru, Rh, Ir and NiAl, derived from measurements (three are those of functionals that match molecular beams, one of them RPBE), the mean absolute error was 0.41 eV (46% of the mean size) in rev-vdW-DF2, 0.50 (55%) in r²SCAN+rVV10, 0.35 (39%) in optB88-vdW and 0.16 (18%) in RPBE. On average rev-vdW-DF2 put the 7 from the gas 0.56 eV (77%) too low, the 5 splittings on the surface 0.29 eV (31%) too low and the 3 recombinations 0.28 eV (22%) too high. In rev-vdW-DF2, 29 differences between them of over 0.2 eV (0.87 on average) were 58% off, and 86% had the right sign. So rev-vdW-DF2 missed our pass mark (0.2 eV and 25%, with differences under 50% off and 85% right in sign). RPBE met it. Trends between faces are barely tested. No measured case had a halogen, a precursor or a large ligand, or was on Mo or a silicide.", "A random 162 steps were searched again on PET-MAD alone, about three times as hard and from another seed. In rev-vdW-DF2 its top was over 0.1 eV lower (about 14% of a typical barrier) in 24, and that much higher in 11. Only 10 of the lower ones were converged saddles that lead to the products, and those were at most 0.5 eV lower.", "As a test of the program alone, VASP made r²SCAN+rVV10 single points on the same structures for 1099 steps of smaller fragments without spin. Its barriers differed from our DFT code's by a mean 0.004 eV (0.6% of their mean size), and by at most 0.03."], "outcome": "The top is a saddle that was converged on DFT's forces, with a negative curvature along its mode. DFT relaxations from its two sides gave the structures before and after it. Those could stop at 0.05 eV/Å, so either may be a shelf and no true minimum.", "top_above_the_reactants_eV": {"rev-vdW-DF2": 0.24, "r²SCAN+rVV10": 0.26, "optB88-vdW": 0.22, "RPBE": 0.26, "range": "0.04 eV, 16% of their mean size (0.04 eV without RPBE)"}, "top_above_the_free_molecule_eV": {"rev-vdW-DF2": -2.28, "r²SCAN+rVV10": -2.66, "optB88-vdW": -2.1, "RPBE": -1.34, "range": "1.32 eV, 63% of their mean size (0.56 eV without RPBE)", "signs": "agree"}, "reaction_energy_eV": {"rev-vdW-DF2": -0.71, "r²SCAN+rVV10": -0.77, "optB88-vdW": -0.69, "RPBE": -0.79, "range": "0.10 eV, 14% of their mean size (0.08 eV without RPBE)", "signs": "agree"}, "rates": {"about": "By transition-state theory, at kT/h over the highest in free energy of the top and the two sides, with no tunnelling, diffusion or count of equivalent paths. Where two fragments meet, a constant is per site, and is to be multiplied by both coverages. The adsorbate's atoms vibrate harmonically on a rigid slab, with imaginary modes and those under 50 cm⁻¹ raised to that, which understates the entropy of what is loosely bound.", "°C": [200, 300, 400], "forward": {"rev-vdW-DF2_zero_point_change_to_the_top_eV": -0.02, "rev-vdW-DF2_prefactor_over_the_top_at_300_°C_per_s": "5.8e+12", "log10_rate_constant_per_s": {"rev-vdW-DF2": [10.3, 10.8, 11.1], "r²SCAN+rVV10": [10.1, 10.6, 11.0], "optB88-vdW": [10.6, 11.0, 11.3], "RPBE": [10.1, 10.6, 11.0], "range": [0.5, 0.4, 0.3], "range_without_RPBE": [0.5, 0.4, 0.3]}}, "backward": {"rev-vdW-DF2_zero_point_change_to_the_top_eV": 0.05, "rev-vdW-DF2_prefactor_over_the_top_at_300_°C_per_s": "2.9e+12", "log10_rate_constant_per_s": {"rev-vdW-DF2": [1.8, 3.6, 4.9], "r²SCAN+rVV10": [1.0, 3.0, 4.4], "optB88-vdW": [2.3, 4.0, 5.3], "RPBE": [0.8, 2.9, 4.3], "range": [1.5, 1.1, 1.0], "range_without_RPBE": [1.3, 1.0, 0.9]}}, "from_the_gas": {"about": "Of an ideal gas that is trapped at every collision, and then either leaves or takes this step, on 15 sites a nm².", "collisions_per_site_and_s_at_10_Pa": [12000.0, 11000.0, 9700.0], "log10_chance_per_collision": {"rev-vdW-DF2": [0.0, 0.0, 0.0], "r²SCAN+rVV10": [0.0, 0.0, 0.0], "optB88-vdW": [0.0, 0.0, 0.0], "RPBE": [0.0, 0.0, 0.0], "range": [0.0, 0.0, 0.0], "range_without_RPBE": [0.0, 0.0, 0.0]}}}, "in_rev-vdW-DF2": {"apart": {"BH2Cl*": "B to 3 Rh; H to 1 Rh (×2); Cl to 1 Rh", "BH2*": "B to 5 Rh; H to 2 Rh; H to 1 Rh", "Cl*": "Cl to 2 Rh"}, "along_the_path": {"before": {"eV_against_the_top_on_the_structures_mesh": -0.25, "parting_B1–Cl4_Å": 1.91, "bonded": "B to 3 Rh; H to 1 Rh (×2); Cl to 1 Rh"}, "top": {"eV_against_the_top_on_the_structures_mesh": 0.0, "parting_B1–Cl4_Å": 2.43, "bonded": "B to 3 Rh; H to 1 Rh (×2); Cl to 1 Rh"}, "after": {"eV_against_the_top_on_the_structures_mesh": -0.49, "parting_B1–Cl4_Å": 3.79, "bonded": "B to 3 Rh; H to 1 Rh (×2); Cl to 2 Rh"}}, "at_the_top": {"bonds_to_the_slab_Å": {"B1–Rh(s)": [2.07, 2.09, 2.15], "H2–Rh(s)": [1.74], "H3–Rh(s)": [1.87], "Cl4–Rh(s)": [2.32]}, "own_bonds_Å": {"B1–H2": 1.35, "B1–H3": 1.3}, "bader_charge_e": -0.26, "bader_charges_e": {"B1": 0.88, "H2": -0.31, "H3": -0.41, "Cl4": -0.42}, "work_function_eV": {"clean": 5.15, "with_it": 5.22}, "d_band_centre_of_the_bonded_atoms_when_clean_eV": -1.8, "largest_move_of_a_slab_atom_Å": 0.12, "wavenumbers_cm-1": "139i 53 239 289 395 454 525 691 801 1159 1717 1902", "structure_Å": "B1 0.00 0.00 0.42; H2 1.22 -0.25 0.96; H3 -0.60 0.98 1.03; Cl4 -0.75 -1.85 1.80; Rh(s) -0.72 -0.74 -1.38; Rh(s) -0.38 1.86 -0.60; Rh(s) 1.80 0.13 -0.63; Rh(s) -2.14 -2.44 0.04"}}, "notes": ["No barrier was sought between the gas and its adsorbed state."], "run_times": ["a search for a fragment's poses with the learned potential PET-MAD (76 atoms): 322 s on 16 vCPUs (Intel Xeon).", "a search for a step's saddles with the learned potential PET-MAD (76 atoms): 683 s on 16 vCPUs (Intel Xeon).", "rev-vdW-DF2 search for a saddle and its ends in our DFT code, with the learned potential PET-MAD choosing the steps, 2 runs (76 atoms): 524 to 612 s each on 16 vCPUs (AMD EPYC, Intel Xeon).", "rev-vdW-DF2 relaxation of a slab in our DFT code (72 atoms): 34 s on 16 vCPUs (AMD EPYC).", "rev-vdW-DF2 single point on a slab in our DFT code, with a search for lower electronic states, 3 runs (72 to 76 atoms): 25 to 775 s each on 16 vCPUs (AMD EPYC, Intel Xeon).", "r²SCAN+rVV10 single point on a slab in our DFT code, with a search for lower electronic states, 2 runs (72 to 76 atoms): 122 to 186 s each on 16 vCPUs (AMD EPYC).", "optB88-vdW single point on a slab in our DFT code, with a search for lower electronic states, 2 runs (72 to 76 atoms): 38 to 48 s each on 16 vCPUs (AMD EPYC).", "RPBE single point on a slab in our DFT code, with a search for lower electronic states, 2 runs (72 to 76 atoms): 29 to 107 s each on 16 vCPUs (AMD EPYC, Intel Xeon).", "searches for saddles and their ends with a learned potential, and not DFT (76 atoms): 16 s on one shared H100.", "rev-vdW-DF2 force constants of an adsorbate by finite differences in our DFT code (76 atoms): 392 s on 16 vCPUs (AMD EPYC)."]}